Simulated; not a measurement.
{"formula": "WMo3Se8", "space_group": "P-6m2", "property": "electronic permittivity and Born charges", "method": {"name": "HSE06 perturbation theory, with the ions held, on the structure from r²SCAN+rVV10", "program": "dft", "known_error": "In our tests of HSE06 on 19 crystals without moments, the electronic permittivity was typically 2% from the measured one, and at worst 35% too low."}, "notes": ["Those differ slightly, which adds to the error of any difference between the runs, and can by itself fail a check.", "The indices and the reflectance, at normal incidence, hold well below the gap and above the vibrations, and the polarisability is by Clausius and Mossotti's relation. A single permittivity is a mean over directions, and the single index and the reflectance follow from the mean electronic permittivity. The principal indices are listed lowest first, and the birefringence is their spread.", "Tensors have x along a and y in the plane of a and b, and a Born tensor is that of the atom at its site's listed position, with a row for each direction of the field. An element's sites are numbered in the structure's order.", "The structure's stability wasn't tested in HSE06.", "The values leave out spin–orbit coupling."], "caution": "Some of these results are doubtful; see the notes after them.", "structure": {"cell": {"a": 3.304, "c": 26.212}, "sites": [["W", "1a", 0, 0, 0], ["Mo", "1b", 0, 0, 0.5], ["Mo", "2h", "1/3", "2/3", 0.2502], ["Se", "2g", 0, 0, 0.187], ["Se", "2g", 0, 0, 0.3135], ["Se", "2h", "1/3", "2/3", 0.0635], ["Se", "2h", "1/3", "2/3", 0.4368]], "relaxed_in": "r²SCAN+rVV10", "starting_structure": "a calculated one from the Alexandria database"}, "values": {"electronic_permittivity": 12.2, "refractive_index": 3.5, "principal_refractive_indices": [2.521, 3.896, 3.896], "birefringence": 1.375, "reflectance_below_the_gap": 0.308, "electronic_polarisability_Å3_per_formula_unit": 46.7, "electronic_permittivity_tensor": [[15.2, 0, 0], [0, 15.2, 0], [0, 0, 6.36]], "born_charges_e": [{"site": "W", "mean": -1.03, "tensor": [[-1.22, 0, 0], [0, -1.22, 0], [0, 0, -0.64]]}, {"site": "Mo1", "mean": -1.45, "tensor": [[-1.8, 0, 0], [0, -1.8, 0], [0, 0, -0.76]]}, {"site": "Mo2", "mean": -1.45, "tensor": [[-1.79, 0, 0], [0, -1.79, 0], [0, 0, -0.76]]}, {"site": "Se1", "mean": 0.73, "tensor": [[0.9, 0, 0], [0, 0.9, 0], [0, 0, 0.39]]}, {"site": "Se2", "mean": 0.73, "tensor": [[0.9, 0, 0], [0, 0.9, 0], [0, 0, 0.38]]}, {"site": "Se3", "mean": 0.51, "tensor": [[0.61, 0, 0], [0, 0.61, 0], [0, 0, 0.31]]}, {"site": "Se4", "mean": 0.73, "tensor": [[0.9, 0, 0], [0, 0.9, 0], [0, 0, 0.38]]}]}, "ground_state": {"method": "r²SCAN+rVV10", "program": "dft", "energy_above_hull_meV_per_atom": 0, "magnetic_order": "none"}, "notes_on_the_results": {"notes": ["The field's k-mesh was a little too coarse. So HSE06's response is corrected by two thirds of the change that r²SCAN shows from that mesh to a converged one, since HSE06's electronic permittivity changed by about that share in our tests. Uncorrected, the mean electronic permittivity is 12.12.", "Where the gap without exact exchange is narrow or closed, as it is here, HSE06's electronic permittivity can be far off.", "The remaining notes are on the crystal's structure and ground state.", "The crystal's relaxation began in space group P3m1 with 12 atoms in the primitive cell, and ended within 0.03 Å of the higher symmetry of space group P-6m2.", "At its size, the gap in r²SCAN+rVV10 is typically 20 to 40% too narrow, by our tests, and can be under half the real one."]}, "run_times": {"this_property": ["HSE06 single point (12 atoms, 49 k-points): 29 s on 16 vCPUs (AMD EPYC).", "HSE06 DFPT permittivity and Born charges with their ground state (12 atoms, 49 k-points): 7.2 min on 32 vCPUs (AMD EPYC).", "r²SCAN DFPT permittivity and Born charges with their ground state (12 atoms, 49 k-points): 61 s on 16 vCPUs (AMD EPYC).", "r²SCAN DFPT permittivity and Born charges with their ground state (12 atoms, 200 k-points, 200-point k-mesh for the density and further k-points of its own for the field's response): 31 s on 16 vCPUs (AMD EPYC).", "Together these used 4.4 vCPU-hours."]}}